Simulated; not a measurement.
{"formula": "SrMn(BO3)2", "space_group": "R-3", "property": "band gap", "method": {"name": "HSE06, without phonons or spin–orbit coupling", "program": "dft", "known_error": "In our tests on 44 magnetic insulators of 3d metals, HSE06 missed the measured gap, mostly an edge of absorption, by 0.7 eV on average, and was usually too wide."}, "notes": ["Whether the gap is direct is judged in the zone of the magnetic cell, which is twice as large as the crystal's primitive cell and folds its bands.", "Excitations within a partly filled d shell can absorb light far below this gap.", "The remaining notes are on the crystal's structure and ground state.", "r²SCAN+U can choose the wrong magnetic order, or give one to a crystal that really has none."], "caution": "The crystal's structure or ground state is in some doubt; see the notes after the results.", "structure": {"cell": {"a": 4.793, "c": 16.392}, "sites": [["Sr", "3a", 0, 0, 0], ["Mn", "3b", 0, 0, 0.5], ["B", "6c", 0, 0, 0.229], ["O", "18f", 0.0221, 0.4146, 0.901]], "relaxed_in": "r²SCAN+U (U = 1.7 eV on Mn)", "starting_structure": "a calculated one from the Open Quantum Materials Database"}, "values": {"band_gap_eV": 3.7, "gap_type": "indirect", "least_direct_gap_eV": 3.73, "sizes_of_the_largest_moments_within_atomic_spheres_μB": {"Mn": 2.66}}, "ground_state": {"method": "r²SCAN+U", "program": "dft", "energy_above_hull_meV_per_atom": 18, "band_gap_eV": 2.52, "magnetic_order": "antiferromagnetic", "kind_of_order_is_decided_in_this_method": false}, "notes_on_the_results": {"notes": ["The remaining notes are on the crystal's structure and ground state.", "The magnetic order is undecided, since the lowest states are too close to rank with confidence.", "The gap depends on the order: in r²SCAN+U and on the same k-points, another state, with a net moment of 3.0 μB per formula unit, has a gap that is 0.13 eV narrower."]}, "run_times": {"this_property": ["HSE06 single point with band energies (20 atoms, 49 k-points, bands at 5 k-points, spin-polarised): 53 s on 16 vCPUs (AMD EPYC)."]}}